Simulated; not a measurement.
{"property": "core-level binding energies and their shifts (XPS)", "surface": "bare CoSi₂(111), ending in a Si–Co–Si trilayer", "species": "COS (carbonyl sulfide), after a reaction on the surface. It is split into CO (bonded to the surface's Co) and S (bonded to the surface's Co and Si). Within the adsorbate 1 S–C bond opened.", "structure_from": "r²SCAN+rVV10 in our DFT code relaxed it, after a search with a learned potential. That search was for the whole adsorbate and met this product on the way, so other products may lie lower, and the barrier to it wasn't calculated. In that functional it lies at -2.66 eV from the clean slab and the free adsorbate.", "series": ["Core levels of the products of the adsorption of COS on bare silicides and aluminides, changing the compound"], "slab": "The slab was cut from the bulk crystal, with 3 Si–Co–Si trilayers. The lowest is held at the bulk's places. Here its cell has 54 Si, 27 Co, O, C and S in all, on 1.10 nm², which makes 0.91 of the added species per nm².", "definition": "A binding energy is the energy that takes one electron out of that atom's core shell, with the other electrons relaxed and the nuclei held, as in the main line of an X-ray photoelectron spectrum (XPS). It counts from the Fermi level. For a shift from a gas, the clean face's work function is added. A shift is this line less the other, so that a positive one is a higher binding energy. Its initial-state part is the change in the depth of the shell's Kohn–Sham level without a hole, and its final-state part is the rest, which is negative where the hole is better screened. Satellites, multiplets and vibrations are left out.", "method": "Plane-wave PAW DFT in VASP 6.6.1, in r²SCAN, RPBE and PBEsol, all on that one structure, with a cutoff of 450 eV, real-space projectors, Gaussian smearing of 0.15 eV, a shifted 3×3 mesh, and the Coulomb kernel cut off across the vacuum. The PAW files are Si_GW, Co, O, C and S_GW. Each energy is the difference of two self-consistent total energies, with and without the hole (ΔSCF). The hole is spherical and has no spin, and the rest of the core is frozen. The runs have no spin. The electron goes to the Fermi level. Our own classical correction, for a charge and its mirror image with the calculated dipole, takes out the repulsion of the hole's periodic images. Charges are Bader's, from critic2, and count the hole's own. They're only a rough guide to a shift, since a hole makes its atom's basin swell, and the border between two atoms of one element moves easily. So a species' gain of Bader electrons overstates what the hole draws from the slab, most of all where its atom is bonded to the surface. A bond here is a distance within about 0.4 Å of the sum of two covalent radii.", "scale": "The calculation gives only differences, so each functional is made to match one measured line of each element, which no shift depends on: S 2p3/2 at 170.2 eV in H2S gas (as given by Jolly, 1980); C 1s at 290.84 eV in CH4 gas (as given by Wang and Chong, 2025); O 1s at 539.9 eV in H2O gas (as given by Ozaki et al., 2016); Co 2p3/2 at 778.06 eV from the Fermi level in CoTe₂ (as given by Shelke et al., 2025); Si 2p3/2 at 107.1 eV in SiH4 gas (our estimate from the 107.3 eV that Ozaki et al., 2016 give for Si 2p, which we take for the doublet's centre).", "known_errors": "Our lab check was on faces of metals, clean and with atoms or small molecules. r²SCAN missed 19 measured shifts of the substrate's own top atoms by 0.07 eV on average, or 20% of their mean size (RPBE by 0.06 eV and PBEsol by 0.06 eV), and by 0.1 at most, and had the right sign in 15 of the 15 of 0.2 eV or more. It missed 34 binding energies by 0.20 eV on average, or 0.05% (RPBE by 0.26 eV and PBEsol by 0.27 eV), and by 0.7 at most. In a change of those from one species or surface to another it missed by 0.29 eV, or 23% of the changes' mean size. That met our own marks. It had no case like this one, with such a species on this sort of substrate, so these values' errors may be larger. The scale of Co is set in a metallic crystal, and carries over to other materials less well. On such scales r²SCAN's binding energies of gases were off from measurements by -0.1 to +0.1 eV for Sn, -1.2 to -0.3 eV for Ti, -1.1 to -0.3 eV for Cr, +0.3 to +0.4 eV for Fe and +0.2 to +0.9 eV for Co (at most 0.3%), and no other element was tested. A distance between such a line and another element's has that error too, and shifts between like compounds should be surer. On the molecules by which we chose the PAW files, r²SCAN's shifts differed on average from those of all-electron PySCF, whose whole core relaxes, by 0.29 eV for S (6%; 6 molecules; 0.05 eV in the final-state part alone), 0.05 eV for C (1%; 10 molecules; 0.03 eV in the final-state part alone), 0.03 eV for O (2%; 8 molecules; 0.05 eV in the final-state part alone), 0.04 eV for Co (5%; 2 molecules; 0.17 eV in the final-state part alone) and 0.18 eV for Si (7%; 6 molecules; 0.11 eV in the final-state part alone). In tests on Al, Cu or Ru, a line moved by 0.02 eV on average and 0.07 at most with the holes twice as far apart, at the same coverage (6 holes, in PBEsol); by 0.01 eV on average and 0.02 at most with a finer k-mesh (6 holes, in PBEsol); by 0.04 eV on average and 0.14 at most with a cutoff of 600 eV and exact projectors (6 holes, in r²SCAN). At the top of a tall species the holes' distance moved one by 0.11 eV. No thicker slab of a metal was tested. No shift of a surface species from a free molecule was checked against measurements, and such a one also has the error of the face's vacuum level. The lines are for this coverage, and include the field of the species in the other cells. In three PBEsol tests outside metals, a quarter of the coverage moved a line by 0.14 to 0.37 eV, or 14 to 27% of the species' change to the vacuum level. A line also depends on its structure: bonds 0.02 Å shorter moved one molecule's Hf 4f by 0.22 eV.", "substrate": {"about": "Its own lines are of a hole in a supercell of 81 atoms of the bulk crystal, at the slab's calculated lattice. The scales' crystals have lattices of their own, so even a pure metal's line can differ a little from the one that sets its scale.", "binding_energy_eV": {"Co 2p3/2": {"r²SCAN": 778.54, "RPBE": 778.61, "PBEsol": 778.59}, "Si 2p3/2": {"r²SCAN": 99.39, "RPBE": 99.5, "PBEsol": 99.58}}, "clean_face's_work_function_eV": {"r²SCAN": 5.29, "RPBE": 5.06, "PBEsol": 5.2}, "work_function_with_the_species_in_r²SCAN_eV": 5.39}, "lines": [{"line": "S 2p3/2", "atom": "S1", "which_is": "S, bonded to 2 Si and Co of the surface", "atoms_like_it_with_itself": 1, "bond_lengths_ang": {"surface Si": [2.26, 2.34], "surface Co": [2.27]}, "height_over_the_clean_face's_outermost_heavy_atom_ang": 1.5, "binding_energy_eV": {"r²SCAN": 161.24, "RPBE": 161.32, "PBEsol": 161.41}, "shifts": [{"from": "free COS's S bonded to C", "eV": {"r²SCAN": -4.16, "RPBE": -4.2, "PBEsol": -4.09}, "initial-state_part_in_r²SCAN_eV": 0.04, "final-state_part_in_r²SCAN_eV": -4.2}], "in_r²SCAN": {"bader_charge_without_and_with_the_hole_e": [-0.98, -0.71], "species'_gain_of_bader_electrons_with_the_hole": 0.74, "correction_for_the_hole's_images_already_included_eV": 0.0}}, {"line": "C 1s", "atom": "C2", "which_is": "C in CO, bonded to O, and to Co of the surface", "atoms_like_it_with_itself": 1, "bond_lengths_ang": {"O": [1.15], "surface Co": [1.74]}, "height_over_the_clean_face's_outermost_heavy_atom_ang": 1.5, "binding_energy_eV": {"r²SCAN": 286.01, "RPBE": 285.86, "PBEsol": 286.07}, "shifts": [{"from": "free COS's C bonded to O and S", "eV": {"r²SCAN": -4.1, "RPBE": -4.12, "PBEsol": -3.96}, "initial-state_part_in_r²SCAN_eV": -0.3, "final-state_part_in_r²SCAN_eV": -3.8}], "in_r²SCAN": {"bader_charge_without_and_with_the_hole_e": [0.85, 0.16], "species'_gain_of_bader_electrons_with_the_hole": 1.09, "correction_for_the_hole's_images_already_included_eV": 0.0}}, {"line": "O 1s", "atom": "O3", "which_is": "O in CO, bonded to C", "atoms_like_it_with_itself": 1, "bond_lengths_ang": {"C": [1.15]}, "height_over_the_clean_face's_outermost_heavy_atom_ang": 2.6, "binding_energy_eV": {"r²SCAN": 531.96, "RPBE": 531.95, "PBEsol": 532.05}, "shifts": [{"from": "free COS's O bonded to C", "eV": {"r²SCAN": -3.17, "RPBE": -3.27, "PBEsol": -3.17}, "initial-state_part_in_r²SCAN_eV": 0.15, "final-state_part_in_r²SCAN_eV": -3.32}], "in_r²SCAN": {"bader_charge_without_and_with_the_hole_e": [-1.13, -0.71], "species'_gain_of_bader_electrons_with_the_hole": 0.94, "correction_for_the_hole's_images_already_included_eV": -0.02}}, {"line": "Co 2p3/2", "atom": "Co4", "which_is": "surface Co bonded to 7 Si, and to C of the species", "atoms_like_it_with_itself": 1, "bond_lengths_ang": {"Si": "2.31 to 2.60", "species C": [1.74]}, "height_over_the_clean_face's_outermost_heavy_atom_ang": -0.3, "binding_energy_eV": {"r²SCAN": 779.11, "RPBE": 779.13, "PBEsol": 779.12}, "shifts": [{"from": "the substrate's own line", "eV": {"r²SCAN": 0.57, "RPBE": 0.53, "PBEsol": 0.53}, "initial-state_part_in_r²SCAN_eV": 0.67, "final-state_part_in_r²SCAN_eV": -0.1}], "in_r²SCAN": {"bader_charge_without_and_with_the_hole_e": [-0.58, -0.42], "correction_for_the_hole's_images_already_included_eV": 0.0}}, {"line": "Si 2p3/2", "atom": "Si5", "which_is": "surface Si bonded to 3 Co and Si, and to S of the species", "atoms_like_it_with_itself": 2, "bond_lengths_ang": {"Co": [2.26, 2.32, 2.32], "Si": [2.6], "species S": [2.34]}, "height_over_the_clean_face's_outermost_heavy_atom_ang": 0.1, "binding_energy_eV": {"r²SCAN": 99.14, "RPBE": 99.23, "PBEsol": 99.36}, "shifts": [{"from": "the substrate's own line", "eV": {"r²SCAN": -0.25, "RPBE": -0.26, "PBEsol": -0.22}, "initial-state_part_in_r²SCAN_eV": -0.05, "final-state_part_in_r²SCAN_eV": -0.2}], "in_r²SCAN": {"bader_charge_without_and_with_the_hole_e": [0.75, -0.09], "range_of_the_like_atoms'_initial-state_shifts_from_this_one_eV": [0.0, 0.24], "correction_for_the_hole's_images_already_included_eV": 0.0}}, {"line": "Co 2p3/2", "atom": "Co6", "which_is": "surface Co bonded to 7 Si, and to S of the species", "atoms_like_it_with_itself": 1, "bond_lengths_ang": {"Si": "2.26 to 2.38", "species S": [2.27]}, "height_over_the_clean_face's_outermost_heavy_atom_ang": -0.7, "binding_energy_eV": {"r²SCAN": 778.3, "RPBE": 778.37, "PBEsol": 778.36}, "shifts": [{"from": "the substrate's own line", "eV": {"r²SCAN": -0.24, "RPBE": -0.24, "PBEsol": -0.23}, "initial-state_part_in_r²SCAN_eV": -0.15, "final-state_part_in_r²SCAN_eV": -0.09}], "in_r²SCAN": {"bader_charge_without_and_with_the_hole_e": [-1.02, -0.75], "correction_for_the_hole's_images_already_included_eV": 0.0}}], "agreement_of_the_functionals": {"shifts_whose_sign_they_agree_on": 6, "shifts_whose_sign_they_disagree_on": 0, "their_mean_span": "0.08 eV, or 4% of the shifts' mean size"}, "clean_face's_top_atoms'_binding_energies_in_r²SCAN_eV": ["Si bonded to 3 Co and 3 Si, 0.0 Å deep: 98.54", "Co bonded to 7 Si, 0.7 Å deep: 778.24", "Si bonded to 4 Co and 3 Si, 1.4 Å deep: 99.23", "Si bonded to 4 Co, 2.9 Å deep: 99.33"], "structure": {"about": "In Å, with z along the outward normal. The atoms with lines are numbered, and the rest of the species and the slab's nearest atoms follow.", "cell_ang": [[11.259, 0.0, 0.0], [-5.629, 9.75, 0.0], [0.0, 0.0, 21.0]], "atoms": ["S1 0.00 0.00 0.00", "C2 -1.36 -3.43 0.00", "O3 -1.35 -3.43 1.15", "Co4 -1.38 -3.42 -1.73", "Si5 0.41 1.88 -1.33", "Co6 0.60 -0.28 -2.17", "Si 2.40 0.86 -2.94", "Co -1.36 3.00 -2.15", "Si -1.37 -1.13 -1.41", "Si 0.48 -2.43 -2.89", "Si 2.48 -1.37 -1.52", "Si 0.52 -0.25 -4.45", "Si 0.58 -4.62 -1.45", "Co 2.32 2.98 -2.04", "Si -3.34 -4.63 -1.42", "Si -1.34 0.86 -2.96", "Si -3.25 -2.43 -2.88", "Si -1.41 -5.63 -2.84", "Si -1.37 -3.48 -4.33", "Si 0.48 4.10 -2.94"]}, "run_times": ["the ground state of a slab in VASP, in PBEsol and then RPBE and then r²SCAN (84 atoms): 1,814 s on 16 vCPUs (AMD EPYC).", "a core hole of a slab in VASP, in PBEsol and then RPBE and then r²SCAN, 6 runs (84 atoms): 1,287 to 2,061 s each on 16 vCPUs (AMD EPYC, Intel Xeon)."]}